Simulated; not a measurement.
{"formula": "CeTe3", "space_group": "Cmcm", "property": "relaxed structure and ground state", "method": {"name": "SCAN", "program": "VASP 6.6.1", "in_general": "The crystal is relaxed with density functional theory in VASP, a plane-wave PAW code, using SCAN, a meta-GGA functional, with spin. DFT starts from a learned potential's guess (PET-MAD or PET-OMat) where that lies near the starting structure, and from the starting structure too where the guess goes far. A few collinear magnetic orders are tried wherever a moment survives, and the relaxation keeps the starting symmetry unless such an order lowers it. All this is at 0 K, for perfectly ordered crystals, without zero-point energy, spin–orbit coupling, a Hubbard U or long-range dispersion forces. VASP gives the energies, forces and stresses, and our own optimiser moves the atoms and the cell, with the stress corrected for the finite cutoff.", "caveats": ["The ground state's runs didn't search the filling of the open d or f shell, so a state of lower energy, perhaps with a gap, may have been missed."]}, "notes": ["Ce's 4f electrons are in the valence. Functionals often place such levels poorly, and we haven't tested SCAN on them."], "caution": "Some of these results are doubtful; see the notes after them.", "structure": {"cell": {"a": 4.393, "b": 26.255, "c": 4.395}, "sites": [["Ce", "4c", 0, 0.1689, 0.25], ["Te", "4c", 0, 0.2951, 0.25], ["Te", "4c", 0, 0.5736, 0.25], ["Te", "4c", 0, 0.9266, 0.25]], "relaxed_in": "SCAN", "starting_structure": "a calculated one from the Materials Project", "before_relaxation": {"space_group": "Cmcm", "cell": {"a": 4.391, "b": 26.255, "c": 4.393}, "sites": [["Ce", "4c", 0, 0.1689, 0.25], ["Te", "4c", 0, 0.2951, 0.25], ["Te", "4c", 0, 0.5741, 0.25], ["Te", "4c", 0, 0.9261, 0.25]]}}, "values": {"volume_Å3_per_atom": 31.69, "density_g_per_cm3": 6.85, "formation_energy_eV_per_atom": -1.119, "band_gap_eV": 0.0, "magnetic_order": "antiferromagnetic", "net_spin_moment_μB_per_formula_unit": 0.0, "largest_atomic_spin_moment_μB": 0.91}, "notes_on_the_results": {"notes": ["Relaxed CeTe₃: space group Cmcm, 8 atoms in the primitive cell, 31.69 Å³ per atom, 6.85 g/cm³", "Neighbours: Ce has 9 Te (4 at 3.25, 1 at 3.31 and 4 at 3.33 Å). Te1 has 5 Ce (4 at 3.25 and 1 at 3.31 Å). Te2 has 4 Te at 3.11 Å and 2 Ce at 3.33 Å. Te3 has 4 Te at 3.11 Å and 2 Ce at 3.33 Å.", "The strongest bonds, judged by their lengths, form layers, and the shortest contact between those is Te–Te at 4.44 Å.", "Formation energy: −1.119 eV per atom, from fcc Ce (space group Fm-3m) and trigonal Te (space group P3_121).", "Magnetism: undecided, since the states that were compared may fill their orbitals differently. The results here are for the one that ends lowest, which is antiferromagnetic, with no net moment. Spins are parallel out to 4.39 Å, and opposed in all of the Ce–Ce pairs at 5.27 Å and in none at 6.21 Å. The spins form alternating (010) layers, 4.3 to 8.9 Å apart. The pairs that Te bridges at over 140° are Ce–Te–Ce at 6.21 Å (146°), all parallel. The moments within atomic spheres, whose radii are about 0.4 of each atom's shortest bond and so grow with it, are Ce ±0.91 μB.", "This is the lowest state, but for one that is told of below, found from nine collinear starts (one more did not converge). On the structure relaxed from parallel spins, rougher runs with fewer k-points give the states these energies in meV per Ce, by the share of Ce–Ce pairs that are opposed: none at 4.32 Å, none at 4.44 Å, all at 5.27 Å, none at 6.20 Å and none at 9.30 Å, −1.5; this order (none at 4.32 Å, none at 4.44 Å, all at 5.27 Å, none at 6.20 Å and all at 9.30 Å), −1.5; parallel, 0; all at 4.32 Å, all at 4.44 Å, half at 5.27 Å, none at 6.20 Å and half at 9.30 Å, +0.1; all at 4.32 Å, none at 4.44 Å, half at 5.27 Å, all at 6.20 Å and half at 9.30 Å, +6.1. With each relaxed and with the full k-points, this state lies 36 meV per Ce below parallel spins. The list leaves out further states, from +0.1 up.", "This order ends lower than in the list, after a relaxation that strains the crystal by up to 1.6%.", "An earlier run with moments ended about 12 meV per atom below this state, in a state of the electrons that the final runs didn't find again. So the energy here is probably too high by about that, and the differences between the orders are in doubt and aren't counted as couplings.", "Band gap (SCAN): none, so it is a metal. The density of states at the Fermi level, averaged over about 0.1 eV, is 0.60 per eV per atom."], "on_the_method": {"caveats": ["An earlier run with moments ended about 12 meV per atom below this state, in a state of the electrons that the final runs didn't find again. So the energy here is probably too high by about that, and the differences between the orders are in doubt and aren't counted as couplings."]}}, "run_times": {"this_calculation": ["VASP, SCAN single point, 9 runs (light settings): from 2.6 min (8 atoms, 96 k-points) to 41 min (8 atoms, 160 k-points, spin-polarised) on 4 vCPUs (Intel Xeon), summing to 2.2 h.", "VASP, SCAN single point, 4 runs (16 atoms, spin-polarised, light settings): from 9.7 min (50 k-points) to 33 min (60 k-points) on 16 vCPUs, summing to 97 min.", "The learned potential PET-OMat, finite-difference Hessian to precondition DFT's relaxation, 5 runs: from 8 s to 10 s (both of those: 8 atoms) on 4 vCPUs (Intel Xeon), summing to 43 s.", "VASP, SCAN relaxation, 5 runs (spin-polarised): from 18 min (8 atoms, 96 k-points, 5 steps) to 2.8 h (16 atoms, 98 k-points, 8 steps) on 16 vCPUs (AMD EPYC), summing to 7.1 h.", "VASP, SCAN single point, unfinished (32 atoms, 96 k-points, spin-polarised, light settings): 6.0 h on 16 vCPUs (AMD EPYC).", "VASP, SCAN single point with band energies (8 atoms, 196 k-points, bands at 96 k-points, spin-polarised): 11 min on 16 vCPUs (AMD EPYC).", "Together these used 247 vCPU-hours."]}}